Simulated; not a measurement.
{"formula": "MgSnSe2", "space_group": "R-3m", "property": "band gap", "method": {"name": "HSE06, without phonons or spin–orbit coupling, but for the values that name the coupling", "program": "dft", "known_error": "In our tests on 27 semiconductors to which it gave under 1 eV, HSE06 missed the measured gap by 0.2 eV on average."}, "notes": ["HSE06's band edges were sought on its k-mesh, at points where the ground state's bands lie at or near their edges, and where its own levels pointed to a narrower gap. So a place that symmetry doesn't fix is usually taken from those bands, and is only rough.", "The change that spin–orbit coupling makes to the gap is from HSE06 made self-consistent with it.", "Coordinates of k are in the reciprocal axes of the conventional cell."], "values": {"band_gap_eV": 0.77, "gap_type": "indirect", "valence_top_at": "zone-boundary point k = (0, 0, 1.5)", "conduction_bottom_at": "near k = (0.26, 0.26, 1.5)", "least_direct_gap_eV": 0.93, "least_direct_gap_at": "zone-boundary point k = (0, 0, 1.5)", "band_gap_with_spin_orbit_eV": 0.74, "least_direct_gap_with_spin_orbit_eV": 0.89}, "structure": {"cell": {"a": 4.072, "c": 20.226}, "sites": [["Mg", "3a", 0, 0, 0], ["Sn", "3b", 0, 0, 0.5], ["Se", "6c", 0, 0, 0.2594]], "relaxed_in": "r²SCAN", "starting_structure": "a calculated one from the Alexandria database"}, "ground_state": {"method": "r²SCAN", "program": "dft", "energy_above_hull_meV_per_atom": 89, "band_gap_eV": 0.6, "band_gap_with_spin_orbit_eV": 0.57, "magnetic_order": "none"}, "run_times": {"this_property": ["HSE06 single point with band energies, 2 runs (4 atoms): 6 s (32 k-points, bands at 1 k-point) and 14 s (196 k-points, bands at 3 k-points) on 16 vCPUs (AMD EPYC).", "HSE06+SOC single point with band energies (4 atoms, 32 k-points, bands at 1 k-point): 17 s on 16 vCPUs (AMD EPYC).", "Together these used 9.9 vCPU-minutes."]}}